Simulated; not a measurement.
{"formula": "MgAs4", "space_group": "P4_12_12", "property": "Seebeck coefficient against doping and temperature", "of": {"carriers": "electrons"}, "method": {"name": "Boltzmann equation at a constant relaxation time, on r²SCAN's bands with spin–orbit coupling", "program": "The DFT code and BoltzTraP2 26.3.1", "known_error": "In our only tests with gaps over 1 eV in r²SCAN, on three oxides and TiCoSb, whose gaps reach 2.2 eV, it fell short of all 14 measured coefficients, typically by a third. Our checks add no k-points between the lines that a note describes, so a value can occasionally be off by several times what they show, above all where many bands cross near an edge, as in a supercell."}, "notes": ["Each mass is that of one parabolic band with as many electrons and the same conductivity or Seebeck coefficient. Those are of the electrons alone, and count the undoped crystal's own among them.", "The values without an axis are for grains of all orientations side by side.", "While one sign of carrier conducts, the coefficient depends on how the relaxation time changes with energy, and not on its length. The second set of values has scattering in proportion to the density of states, which in doped crystals missed measurements by more, nearly always falling short, and sometimes had the wrong sign.", "Doping only moves the Fermi level in the static crystal's bands, which is crude at 10²¹ per cm³. Phonon drag and polarons are left out, and whether the crystal can be so doped or so heated isn't calculated.", "The remaining notes are on the crystal's structure and ground state.", "The gap in r²SCAN is typically 20 to 30% too narrow, by our tests."], "caution": "Some of these results are doubtful; see the notes after them.", "structure": {"cell": {"a": 5.435, "c": 15.895}, "sites": [["Mg", "4a", 0.1974, 0.1974, 0], ["As", "8b", 0.0205, 0.9007, 0.1251], ["As", "8b", 0.0692, 0.676, 0.7975]], "relaxed_in": "r²SCAN", "starting_structure": "a measured one from the Crystallography Open Database"}, "values": {"net_doping_per_cm3": [1e+18, 1e+19, 1e+20, 1e+21], "seebeck_coefficient_microvolt_per_K": {"300 K": [-584, -386, -192, -58], "600 K": [-665, -467, -272, -104], "900 K": [-617, -519, -324, -146]}, "seebeck_coefficient_with_scattering_by_density_of_states_microvolt_per_K": {"300 K": [-560, -363, -174, -64], "600 K": [-635, -437, -242, -83], "900 K": [-616, -481, -286, -104]}, "seebeck_coefficient_by_axis_microvolt_per_K": {"a": {"300 K": [-584, -387, -198, -67], "600 K": [-681, -483, -288, -111], "900 K": [-640, -532, -336, -148]}, "c": {"300 K": [-582, -384, -181, -10], "600 K": [-626, -428, -228, -66], "900 K": [-545, -476, -282, -134]}}, "conductivity_over_relaxation_time_1e18_per_ohm_m_s": {"300 K": [0.021, 0.21, 2.1, 20], "600 K": [0.02, 0.2, 2.0, 20], "900 K": [0.023, 0.2, 2.0, 21]}, "conductivity_over_relaxation_time_by_axis_1e18_per_ohm_m_s": {"a": {"300 K": [0.021, 0.21, 2.0, 25], "600 K": [0.022, 0.22, 2.2, 26], "900 K": [0.027, 0.24, 2.4, 26]}, "c": {"300 K": [0.021, 0.21, 2.1, 9.6], "600 K": [0.017, 0.17, 1.7, 9.5], "900 K": [0.017, 0.14, 1.4, 10]}}, "undoped_seebeck_coefficient_microvolt_per_K": {"600 K": null, "900 K": null}, "undoped_seebeck_coefficient_with_scattering_by_density_of_states_microvolt_per_K": {"600 K": -119, "900 K": -226}, "undoped_seebeck_coefficient_by_axis_microvolt_per_K": {"a": {"600 K": -34, "900 K": -103}, "c": {"600 K": null, "900 K": null}}, "undoped_conductivity_over_relaxation_time_1e18_per_ohm_m_s": {"600 K": 0.00015, "900 K": 0.011}, "undoped_conductivity_over_relaxation_time_by_axis_1e18_per_ohm_m_s": {"a": {"600 K": 0.00015, "900 K": 0.012}, "c": {"600 K": 0.00014, "900 K": 0.0088}}, "undoped_carriers_of_each_sign_per_cm3": {"600 K": 3700000000000000.0, "900 K": 2.8e+17}, "fermi_level_above_the_conduction_band_bottom_eV": {"300 K": [-0.11, -0.05, 0.02, 0.18], "600 K": [-0.28, -0.16, -0.03, 0.17], "900 K": [-0.45, -0.28, -0.09, 0.15]}, "conductivity_mass_in_electron_masses": {"300 K": [1.4, 1.4, 1.4, 1.4], "600 K": [1.4, 1.4, 1.4, 1.4], "900 K": [1.4, 1.4, 1.4, 1.4]}, "seebeck_mass_in_electron_masses": {"300 K": [2.0, 2.0, 1.9, 2.0], "600 K": [1.9, 1.9, 1.9, 1.9], "900 K": [1.9, 1.9, 1.9, 2.0]}, "highest_power_factor_over_relaxation_time_1e10_W_per_m_K2_s": {"300 K": 7.9, "600 K": 22, "900 K": 44}, "doping_at_that_power_factor_per_cm3": {"300 K": 2e+20, "600 K": 7e+20, "900 K": 1e+21}, "seebeck_coefficient_at_that_power_factor_microvolt_per_K": {"300 K": -153, "600 K": -125, "900 K": -146}, "gap_of_these_bands_eV": 1.13}, "ground_state": {"method": "r²SCAN", "program": "dft", "energy_above_hull_meV_per_atom": 0, "magnetic_order": "none"}, "notes_on_the_results": {"notes": ["The undoped crystal's own electrons and holes change the coefficient by 10 μV/K or more up to 10¹⁸ per cm³ at 900 K, and the second set's often at heavier doping and lower temperature too. Those values hang on the gap, and on giving electrons and holes the same relaxation time. r²SCAN usually makes a gap too narrow. HSE06 gives these bands a gap of 1.45 eV.", "The bands have a gap of 1.13 eV, against a gap of 1.15 eV without spin–orbit coupling.", "The sums count the calculated bands' states within 1.2 eV of the band edges, with BoltzTraP2's limit on the Fermi function's argument (fd._FD_XMAX) set to 60. For the second set, our script finds the mean squared velocity at each energy in bins of 0.005 meV, on up to eight randomly shifted k-meshes.", "BoltzTraP2 interpolated the bands from 459 k-points that symmetry leaves distinct, and misses further points near the edges by about 2 meV. The crystal's lattice planes lie up to 15.9 Å apart, so each k-point near a band edge was put on a line of 16 across the zone, at right angles to those planes. As a check, the sums were repeated with lines of half as many, and with a Fourier series that is smoother from one line to the next, each time with other random shifts. That changes the given tables of Seebeck coefficients and conductivities by 5% or less, with a coefficient's size taken as at least 86 μV/K and at most 500. Any that it changes by over 5%, or doesn't give, is null, as is an axis's coefficient wherever its conductivity is. So is any mass or power factor that rests on one, or itself changes by over 10%, or whose best doping isn't settled.", "The undoped values hang on the gap, and the coefficient above all on the assumption that electrons and holes have the same relaxation time. At 600 K they hold only for a perfect crystal, since a real one's defects can outnumber so few carriers. At 300 K so few carriers cross the gap that they aren't given.", "The highest power factor is sought among the dopings of 10¹⁷ to 10²¹ per cm³ that give the coefficient the carriers' own sign, and leave the Fermi level within 0.5 eV of the gap. At 900 K it is still rising at one of those limits."]}, "run_times": {"this_property": ["r²SCAN+SOC single point with band energies, 3 runs (20 atoms, 18 k-points): from 32 s (bands at 18 k-points) to 1.9 min (bands at 71 k-points) on 16 vCPUs (AMD EPYC), summing to 3.8 min.", "r²SCAN+SOC single point with band energies, 3 runs (20 atoms, 18 k-points, bands at 110 k-points): 2.4 to 17 min each on 16 vCPUs (Intel Xeon), summing to 27 min.", "BoltzTraP2, band interpolation and Boltzmann transport, 3 runs (20 atoms, 40 bands): from 20 s (241 irreducible k-points) to 35 s (459 irreducible k-points) on 4 vCPUs (AMD EPYC), summing to 85 s.", "Together these used 8.3 vCPU-hours."]}}